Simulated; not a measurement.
{"formula": "BaIrGe2", "space_group": "Cmcm", "property": "electric field gradients and quadrupole couplings", "method": {"name": "r²SCAN", "program": "dft", "known_error": "These runs use's own PAW data, which differ from the ground state's."}, "notes": ["The gradients are for atoms at rest. Vzz is the tensor's principal value of largest size. A coupling is the size of eQVzz/h, for the isotope's tabulated quadrupole moment Q (Stone, IAEA, INDC(NDS)-0833, 2021). A site's number counts its element's sites in the structure's order.", "Spin–orbit coupling is left out, which can move the gradients at and beside Ir. In our tests it moved some heavy elements' by next to nothing, and Bi's in Bi₂Se₃ by over half."], "caution": "Some of these results are doubtful; see the notes after them.", "values": {"sites": {"Ba": {"Vzz_1e21_V_per_m2": 2.48, "asymmetry": 0.94, "isotope": "137Ba", "quadrupole_coupling_size_MHz": 14.1, "highest_NQR_line_MHz": 8.04}, "Ir": {"Vzz_1e21_V_per_m2": -6.51, "asymmetry": 0.92, "Vzz_axis": "along b (towards a neighbouring Ge)", "isotope": "191Ir", "quadrupole_coupling_size_MHz": 129, "highest_NQR_line_MHz": 72.7}, "Ge1": {"Vzz_1e21_V_per_m2": 9.68, "asymmetry": 0.11, "isotope": "73Ge", "quadrupole_coupling_size_MHz": 45.9, "highest_NQR_line_MHz": 7.64}, "Ge2": {"Vzz_1e21_V_per_m2": 5.82, "asymmetry": 0.36, "isotope": "73Ge", "quadrupole_coupling_size_MHz": 27.6, "highest_NQR_line_MHz": 4.55}}}, "structure": {"cell": {"a": 4.729, "b": 17.648, "c": 4.385}, "sites": [["Ba", "4c", 0, 0.1057, 0.25], ["Ir", "4c", 0, 0.3164, 0.25], ["Ge", "4c", 0, 0.4565, 0.25], ["Ge", "4c", 0, 0.7513, 0.25]], "relaxed_in": "r²SCAN", "starting_structure": "a calculated one from the Open Quantum Materials Database"}, "ground_state": {"method": "r²SCAN", "program": "dft", "energy_above_hull_meV_per_atom": 82, "magnetic_order": "none"}, "notes_on_the_results": {"notes": ["By Löwdin's projections in the DFT code, Ir's d orbitals hold 8.09 electrons, and dxy + dx²−y² − (dxz + dyz)/2 − dz² is −0.03, with z along the axis of Vzz. These counts move charge from anions to cations, so they compare only between sites with like neighbours, and to about 0.03 electron. A positive imbalance makes Vzz more positive, but uneven p orbitals, which aren't counted, often outweigh it.", "The gradient at Ir is less sure than the known error says.", "At Ba, Ge1 and Ge2, a coarser mesh of k-points may change the gradient by up to a quarter, or by 0.04 × 10²¹ V/m² where it is small.", "Where the asymmetry is near 1, Vzz's sign and axis say little.", "The remaining notes are on the crystal's structure and ground state.", "Another structure of this formula, one from Alexandria in space group Cmcm too but with its atoms arranged differently, lies 19 meV per atom below the crystal."]}, "run_times": {"this_property": ["r²SCAN single point with electric field gradients (8 atoms, 2,160 k-points): 51 s on 4 vCPUs (Intel Xeon).", "r²SCAN single point with electric field gradients on a coarser k-mesh as a check (8 atoms, 1,024 k-points): 51 s on 4 vCPUs (Intel Xeon).", "r²SCAN single point (8 atoms, 448 k-points): 38 s on 4 vCPUs (Intel Xeon).", "Together these used 9.3 vCPU-minutes."]}}